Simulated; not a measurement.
{"formula": "TaPd9Sb2", "space_group": "P4/mmm", "property": "Mössbauer parameters", "of": {"nucleus": "121Sb"}, "method": {"name": "r²SCAN", "program": "dft", "known_error": "In our tests its isomer shifts missed 16 measured ones by 0.5 mm/s on average, and its quadrupole couplings missed 83 measured ones of various elements, three of them Sb's, by 10% in the median."}, "notes": ["The parameters are for atoms at rest. Velocities are for the γ ray of 37.13 keV. The coupling is eQVzz, for the ground level's tabulated quadrupole moment Q of −543 mb (Stone, IAEA, INDC(NDS)-0833, 2021).", "The isomer shift is against InSb, from the density at the nucleus by a straight line that is fitted to the measured shifts of 16 sites. In our tests that line put InSb itself at +0.47 mm/s, and not at zero. How well it ranks similar crystals hasn't been tested.", "Spin–orbit coupling is left out, which can move the gradients at and beside Ta and Sb. In our tests it moved some heavy elements' by next to nothing, and Bi's in Bi₂Se₃ by over half."], "caution": "Some of these results are doubtful; see the notes after them.", "values": {"sites": {"Sb": {"isomer_shift_mm_per_s": 0.96, "quadrupole_coupling_mm_per_s": 0.2}}}, "structure": {"cell": {"a": 3.973, "c": 12.167}, "sites": [["Ta", "1a", 0, 0, 0], ["Pd", "1c", 0.5, 0.5, 0], ["Pd", "2e", 0, 0.5, 0.5], ["Pd", "2h", 0.5, 0.5, 0.3239], ["Pd", "4i", 0, 0.5, 0.1546], ["Sb", "2g", 0, 0, 0.3379]], "relaxed_in": "r²SCAN", "starting_structure": "a calculated one from the Alexandria database"}, "ground_state": {"method": "r²SCAN", "program": "dft", "energy_above_hull_meV_per_atom": 52, "magnetic_order": "none"}, "notes_on_the_results": {"notes": ["At Sb, a coarser mesh of k-points changes the quadrupole coupling by 0.12 mm/s.", "So its gradient, in 10²¹ V/m², isn't given as a value: Vzz = −0.47 along c and η = 0.", "By Löwdin's projections, Sb's valence shell holds 1.61 s and 3.28 p electrons, of which the p orbital along the axis of Vzz holds 1.12 electrons, and the two across it 1.08 each on average. These counts move charge from anions to cations, so they compare only between sites with like neighbours, and to about 0.03 electron. In our tests an imbalance of under 0.2 electron followed the gradient poorly. In a few test crystals an s electron was worth about −19 mm/s of shift, and a p electron +1."]}, "run_times": {"this_property": ["r²SCAN single point with electric field gradients (12 atoms, 972 k-points): 27 s on 16 vCPUs (Intel Xeon).", "r²SCAN single point with electric field gradients (12 atoms, 486 k-points): 49 s on 4 vCPUs (Intel Xeon).", "r²SCAN single point (12 atoms, 486 k-points): 45 s on 4 vCPUs (Intel Xeon).", "Together these used 13 vCPU-minutes."]}}